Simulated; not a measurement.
{"formula": "C28H36S2", "space_group": "P-1", "property": "relaxed structure and formation energy", "method": {"name": "r²SCAN+rVV10", "program": "dft", "known_error": "On molecular and organic crystals with hydrogen in our tests, none with a Hubbard U, it put 14 formation energies 0.1 eV per atom below their measured enthalpies, and made volumes 5% too small, on average. Its competing phases and elements may have used any of our builds. Put on one zero, their energies agreed within 0.13 meV per atom in nine of ten, but about one magnetic run in fifty ended in another state."}, "notes": ["A learned potential took the relaxation's first steps, and DFT finished it. No distortion of lower symmetry was looked for, except any that an order of spins or orbitals brings, so the crystal may be unstable against one.", "The hull is built from a list of measured and predicted phases of these elements, in the same method. Most of those were relaxed by a learned potential and then loosely by DFT, which in a few left the potential's cell as it was.", "The formation energy leaves out zero-point energy, which matters with so much hydrogen.", "The cohesive energy is relative to free atoms, and not to free molecules.", "An organic compound can lie far above the hull and still keep, since its bonds change only over high barriers.", "The groups are judged by their atoms' distances, and leave out bonds to metals.", "A label such as C1 counts that element's sites, in the structure's order.", "The formation energy is relative to graphite, H₂ molecules and orthorhombic S₈.", "Our list of phases has no other structure of this formula, so none was compared.", "In a crystal of molecules, the gap in r²SCAN+rVV10 was typically 35 to 45% narrower than by G₀W₀ in our tests."], "values": {"formation_energy_eV_per_atom": -0.1, "energy_above_hull_meV_per_atom": 75, "cohesive_energy_eV_per_atom": 4.74, "band_gap_eV": 2.88, "gap_is_direct": false, "least_direct_gap_eV": 2.95, "density_g_per_cm3": 1.3, "volume_Å3_per_atom": 8.47, "magnetic_order": "none", "covalent_groups_of_non_metals_per_formula_unit": {"C28H36S2": 1}, "dimensions_of_bonding": 0, "is_polar": false, "nearest_neighbours_Å": {"C–H": 1.08, "C–C": 1.36, "C–S": 1.73}, "neighbours": {"C1, C4, C8, C9, C10 and C12": "2 H at 1.10 Å (106 to 107° apart) and 2 C at 1.49 to 1.52 Å (C–C–C 111 to 115°)", "C2, C11 and C14": "1 H at 1.08 to 1.09 Å and 2 C at 1.36 to 1.43 Å (C–C–C 113 to 121°)", "C3 and C6": "2 C at 1.36 to 1.49 Å (123 to 130° apart) and 1 S at 1.73 to 1.74 Å", "C5": "3 H (2 at 1.09 and 1 at 1.10 Å) and 1 C at 1.52 Å", "C7 and C13": "3 C at 1.40 to 1.43 Å", "H1, H2, H3, H4, H5, H6, H7, H8, H9, H10, H11, H12, H13, H14, H15, H16, H17 and H18": "1 C at 1.08 to 1.10 Å", "S": "2 C at 1.73 and 1.74 Å (92° apart)"}, "lowest_mixture_of_other_formulas": [{"formula": "CH4", "space_group": "I-43m", "share_of_atoms": 0.682, "formation_energy_eV_per_atom": -0.258, "structure_is_from": "the Materials Project"}, {"formula": "C", "share_of_atoms": 0.288}, {"formula": "S", "share_of_atoms": 0.03}], "energy_above_that_mixture_meV_per_atom": 75}, "structure": {"cell": {"a": 5.965, "b": 9.116, "c": 11.465, "alpha": 67.35, "beta": 77.19, "gamma": 80.99}, "sites": [["C", "2i", 0.0423, 0.2544, 0.4654], ["C", "2i", 0.0616, 0.7281, 0.1922], ["C", "2i", 0.0874, 0.2045, 0.8925], ["C", "2i", 0.112, 0.1988, 0.3521], ["C", "2i", 0.1754, 0.6324, 0.5435], ["C", "2i", 0.2405, 0.6296, 0.0297], ["C", "2i", 0.2508, 0.6323, 0.15], ["C", "2i", 0.303, 0.0987, 0.8839], ["C", "2i", 0.3317, 0.0876, 0.3579], ["C", "2i", 0.3761, 0.071, 0.7576], ["C", "2i", 0.3978, 0.54, 0.8459], ["C", "2i", 0.4037, 0.0394, 0.2409], ["C", "2i", 0.408, 0.5435, 0.9672], ["C", "2i", 0.4374, 0.5454, 0.2115], ["H", "2i", 0.03, 0.861, 0.653], ["H", "2i", 0.0178, 0.1501, 0.5549], ["H", "2i", 0.0368, 0.7451, 0.2827], ["H", "2i", 0.1362, 0.3033, 0.2627], ["H", "2i", 0.1851, 0.3133, 0.4703], ["H", "2i", 0.1527, 0.5275, 0.6321], ["H", "2i", 0.2201, 0.5904, 0.4633], ["H", "2i", 0.238, 0.0179, 0.7419], ["H", "2i", 0.2537, 0.6051, 0.7991], ["H", "2i", 0.281, 0.9832, 0.963], ["H", "2i", 0.2631, 0.9824, 0.2314], ["H", "2i", 0.3227, 0.6907, 0.5434], ["H", "2i", 0.3086, 0.9812, 0.4458], ["H", "2i", 0.4014, 0.1851, 0.6772], ["H", "2i", 0.4432, 0.1491, 0.9003], ["H", "2i", 0.4279, 0.1477, 0.1546], ["H", "2i", 0.4509, 0.5481, 0.3034], ["H", "2i", 0.4716, 0.1473, 0.365], ["S", "2i", 0.0007, 0.7435, 0.9725]], "relaxed_in": "r²SCAN+rVV10", "before_relaxation": {"source": "a measured one from the Crystallography Open Database", "space_group": "P-1", "cell": {"a": 6.184, "b": 9.106, "c": 11.671, "alpha": 67.24, "beta": 76.72, "gamma": 79.13}, "sites": [["C", "2i", 0.0378, 0.2575, 0.4629], ["C", "2i", 0.0621, 0.7326, 0.1889], ["C", "2i", 0.0847, 0.2035, 0.8923], ["C", "2i", 0.1122, 0.203, 0.3501], ["C", "2i", 0.1804, 0.6315, 0.5438], ["C", "2i", 0.2413, 0.6287, 0.0309], ["C", "2i", 0.2513, 0.6356, 0.1473], ["C", "2i", 0.3004, 0.096, 0.8845], ["C", "2i", 0.3317, 0.0921, 0.3548], ["C", "2i", 0.3736, 0.0662, 0.7603], ["C", "2i", 0.3984, 0.5341, 0.8499], ["C", "2i", 0.406, 0.0433, 0.2393], ["C", "2i", 0.4089, 0.5409, 0.9692], ["C", "2i", 0.4369, 0.5513, 0.2065], ["H", "2i", 0.0066, 0.8534, 0.6538], ["H", "2i", 0.019, 0.1621, 0.5413], ["H", "2i", 0.0421, 0.7501, 0.266], ["H", "2i", 0.1297, 0.2987, 0.2717], ["H", "2i", 0.1565, 0.3138, 0.4671], ["H", "2i", 0.1627, 0.5363, 0.6209], ["H", "2i", 0.2189, 0.5989, 0.4701], ["H", "2i", 0.2564, 0.0161, 0.7476], ["H", "2i", 0.2746, 0.5901, 0.8093], ["H", "2i", 0.2839, 0.9916, 0.9546], ["H", "2i", 0.2875, 0.988, 0.2339], ["H", "2i", 0.3, 0.6878, 0.5447], ["H", "2i", 0.3132, 0.9945, 0.4315], ["H", "2i", 0.3922, 0.1697, 0.6893], ["H", "2i", 0.42, 0.1443, 0.8966], ["H", "2i", 0.4217, 0.1414, 0.1628], ["H", "2i", 0.4469, 0.5542, 0.2856], ["H", "2i", 0.45, 0.147, 0.361], ["S", "2i", 0.0013, 0.7403, 0.9755]]}}, "measured": ["Measured at 100 K: a = 6.184 Å, b = 9.106 Å, c = 11.671 Å, α = 67.24°, β = 76.72° and γ = 79.13° (Eberhart et al., Chem. Sci., 2016; COD 1540520). The relaxed volume is 4.6% smaller. In the measured cell, the relaxed fractional coordinates put every atom but H within 0.07 Å of its measured place, and every H within 0.20 Å. A measured place of H is often rough, above all where it was found with X-rays, which hardly see H and put it too near the atom that it is bonded to."], "notes_on_the_results": {"notes": ["The strongest bonds, judged by their lengths, form separate C₂₈H₃₆S₂ groups, and the shortest contact between those is H–H at 2.16 Å. Between atoms other than H it is C–C at 3.49 Å.", "No moments survive from a start with parallel spins.", "The band gap is indirect, from the zone-boundary point k = (0, 0, 0.5) to the zone-boundary point k = (0.5, 0.5, 0). The least direct gap lies at the zone-boundary point k = (0, 0.5, 0). Here k is in the reciprocal axes of the conventional cell."]}, "run_times": {"relaxation_and_ground_state": ["The learned potential PET-MAD, first guess at the structure, which DFT may not use (66 atoms): 39 s on 4 vCPUs (AMD EPYC).", "r²SCAN+rVV10 single point (66 atoms, 24 k-points, spin-polarised): 21 s on 16 vCPUs (Intel Xeon).", "r²SCAN+rVV10 relaxation, 3 runs (66 atoms): from 10 s (24 k-points, 2 steps) to 59 s (24 k-points, 16 steps) on 16 vCPUs (Intel Xeon), summing to 1.8 min.", "r²SCAN+rVV10 single point with band energies, 3 runs (66 atoms, 24 k-points): from 8 s (bands at 15 k-points) to 39 s (bands at 110 k-points) on 16 vCPUs, summing to 82 s.", "Together these used 59 vCPU-minutes."]}}